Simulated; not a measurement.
{"formula": "C11H8FNO", "space_group": "P-1", "property": "electric field gradients and quadrupole couplings", "method": {"name": "r²SCAN+rVV10", "program": "dft", "known_error": "In our tests on 74 crystals, 83 quadrupole couplings of various elements lay typically 10% from the measured ones, and within 25% four times in five, though small ones can be far off."}, "notes": ["The gradients are for atoms at rest. Vzz is the tensor's principal value of largest size. A coupling is the size of eQVzz/h, for the isotope's tabulated quadrupole moment Q (Stone, IAEA, INDC(NDS)-0833, 2021). A site's number counts its element's sites in the structure's order.", "Our tests had no ²H, and no ¹⁴N in a molecule. Where water or a CH₃, NH₃ or NH₄ group turns, a measured coupling is an average, and can be far smaller.", "The remaining notes are on the crystal's structure and ground state.", "In a crystal of molecules, the gap in r²SCAN+rVV10 was typically 35 to 45% narrower than by G₀W₀ in our tests."], "caution": "Some of these results are doubtful; see the notes after them.", "values": {"sites": {"C1": {"Vzz_1e21_V_per_m2": 3.14, "asymmetry": 0.03}, "C2": {"Vzz_1e21_V_per_m2": -4.56, "asymmetry": 0.78}, "C3": {"Vzz_1e21_V_per_m2": 2.21, "asymmetry": 0.25}, "C4": {"Vzz_1e21_V_per_m2": 2.17, "asymmetry": 0.21}, "C5": {"Vzz_1e21_V_per_m2": 1.51, "asymmetry": 0.19}, "C6": {"Vzz_1e21_V_per_m2": 2.2, "asymmetry": 0.31}, "C7": {"Vzz_1e21_V_per_m2": 2.32, "asymmetry": 0.22}, "C8": {"Vzz_1e21_V_per_m2": 1.77, "asymmetry": 0.99}, "C9": {"Vzz_1e21_V_per_m2": 4.11, "asymmetry": 0.28}, "C10": {"Vzz_1e21_V_per_m2": -2.4, "asymmetry": 0.4}, "C11": {"Vzz_1e21_V_per_m2": 3.05, "asymmetry": 0.03}, "H1": {"Vzz_1e21_V_per_m2": 3.04, "asymmetry": 0.06, "isotope": "2H", "quadrupole_coupling_size_MHz": 0.21, "highest_NQR_line_MHz": 0.161}, "H2": {"Vzz_1e21_V_per_m2": 3.01, "asymmetry": 0.07, "isotope": "2H", "quadrupole_coupling_size_MHz": 0.208, "highest_NQR_line_MHz": 0.159}, "H3": {"Vzz_1e21_V_per_m2": 2.9, "asymmetry": 0.05, "isotope": "2H", "quadrupole_coupling_size_MHz": 0.2, "highest_NQR_line_MHz": 0.153}, "H4": {"Vzz_1e21_V_per_m2": 2.86, "asymmetry": 0.07, "isotope": "2H", "quadrupole_coupling_size_MHz": 0.197, "highest_NQR_line_MHz": 0.151}, "H5": {"Vzz_1e21_V_per_m2": 3.0, "asymmetry": 0.08, "isotope": "2H", "quadrupole_coupling_size_MHz": 0.208, "highest_NQR_line_MHz": 0.16}, "H6": {"Vzz_1e21_V_per_m2": 2.88, "asymmetry": 0.06, "isotope": "2H", "quadrupole_coupling_size_MHz": 0.199, "highest_NQR_line_MHz": 0.152}, "H7": {"Vzz_1e21_V_per_m2": 3.03, "asymmetry": 0.14, "isotope": "2H", "quadrupole_coupling_size_MHz": 0.209, "highest_NQR_line_MHz": 0.164}, "H8": {"Vzz_1e21_V_per_m2": 2.88, "asymmetry": 0.05, "isotope": "2H", "quadrupole_coupling_size_MHz": 0.199, "highest_NQR_line_MHz": 0.152}, "O": {"Vzz_1e21_V_per_m2": -15.9, "asymmetry": 0.11, "isotope": "17O", "quadrupole_coupling_size_MHz": 9.81, "highest_NQR_line_MHz": 2.94}, "N": {"Vzz_1e21_V_per_m2": -3.99, "asymmetry": 0.53, "Vzz_axis": "at 89° to the line to its nearest atom, an H", "isotope": "14N", "quadrupole_coupling_size_MHz": 1.97, "highest_NQR_line_MHz": 1.74}, "F": {"Vzz_1e21_V_per_m2": 27.1, "asymmetry": 0.19}}}, "structure": {"cell": {"a": 3.699, "b": 10.634, "c": 10.818, "alpha": 100.02, "beta": 95.02, "gamma": 99.68}, "sites": [["C", "2i", 0.0194, 0.3723, 0.3689], ["C", "2i", 0.0597, 0.8101, 0.5303], ["C", "2i", 0.0905, 0.3193, 0.4748], ["C", "2i", 0.126, 0.8272, 0.0158], ["C", "2i", 0.1414, 0.8458, 0.1474], ["C", "2i", 0.1913, 0.7037, 0.7403], ["C", "2i", 0.2763, 0.888, 0.6354], ["C", "2i", 0.244, 0.7101, 0.9743], ["C", "2i", 0.2691, 0.6412, 0.85], ["C", "2i", 0.268, 0.74, 0.1836], ["C", "2i", 0.3376, 0.8338, 0.7413], ["H", "2i", 0.0314, 0.8889, 0.9557], ["H", "2i", 0.0575, 0.9237, 0.2096], ["H", "2i", 0.1332, 0.4729, 0.3685], ["H", "2i", 0.2575, 0.3759, 0.56], ["H", "2i", 0.3182, 0.7169, 0.276], ["H", "2i", 0.393, 0.988, 0.6338], ["H", "2i", 0.4342, 0.578, 0.0831], ["H", "2i", 0.5071, 0.8931, 0.8246], ["O", "2i", 0.3486, 0.531, 0.8311], ["N", "2i", 0.325, 0.6596, 0.0798], ["F", "2i", 0.0086, 0.1373, 0.5725]], "relaxed_in": "r²SCAN+rVV10", "starting_structure": "a measured one from the Crystallography Open Database"}, "ground_state": {"method": "r²SCAN+rVV10", "program": "dft", "energy_above_hull_meV_per_atom": 262, "magnetic_order": "none"}, "notes_on_the_results": {"notes": ["By Löwdin's projections, N's p orbital along the axis of Vzz holds 1.47 electrons, and the two across it 1.25 each on average. These counts move charge from anions to cations, so they compare only between sites with like neighbours, and to about 0.03 electron. In our tests such counts followed large changes of a gradient, but not always those of about 10%.", "Where the asymmetry is near 1, Vzz's sign and axis say little.", "The remaining notes are on the crystal's structure and ground state.", "Its volume ends 9% smaller than in the measured structure from which it began. The calculation leaves out thermal and zero-point expansion."]}, "run_times": {"this_property": ["r²SCAN+rVV10 single point with electric field gradients (44 atoms, 108 k-points): 15 s on 16 vCPUs (AMD EPYC).", "r²SCAN+rVV10 single point (44 atoms, 108 k-points): 42 s on 16 vCPUs (Intel Xeon).", "Together these used 15 vCPU-minutes."]}}